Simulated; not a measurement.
{"formula": "Co2CrV3(PO4)6", "space_group": "P1", "property": "refractive index and optical absorption", "method": {"name": "r²SCAN+U by independent particles, moved to HSE06's gap, without excitons, local fields, phonons or spin–orbit coupling", "program": "dft", "known_error": "We have no test on magnets, and in our tests on 54 other crystals with direct gaps over 1.2 eV, it missed the refractive index measured below the gap by 3% on average."}, "notes": ["HSE06 can hold up moments and open a false gap in a compound that is really a metal, as many with one d electron or a mixed valence are.", "The onsets share the error of HSE06's gap. In our tests on 44 magnetic insulators of 3d metals, HSE06 missed the measured gap, mostly an edge of absorption, by 0.7 eV on average, and was usually too wide.", "Coordinates of k are in the reciprocal axes of the conventional cell.", "The remaining notes are on the crystal's structure and ground state.", "In our tests on oxides, the gap in r²SCAN with a U missed measured ones by 0.5 eV on average, and was about as often too wide as too narrow.", "r²SCAN+U can choose the wrong magnetic order, or give one to a crystal that really has none.", "With a U, an order of the d orbitals can distort a crystal far more than it really does."], "caution": "Some of these results are doubtful; see the notes after them.", "values": {"refractive_index_at_long_wavelengths": 1.98, "electronic_permittivity": 3.9, "refractive_index_at_589_nm": 1.68, "refractive_index_at_589_nm_by_polarisation": {"at 18° from c": 1.53, "at 44° from a": 1.71, "at 47° from b": 1.79}, "birefringence_at_long_wavelengths": 0.175, "birefringence_at_589_nm": 0.258, "abbe_number": null, "onset_of_direct_absorption_at_1_per_μm_eV": 1.51, "onset_above_band_gap_eV": 0.01, "onset_of_direct_absorption_at_10_per_μm_eV": 1.53, "direct_absorption_at_589_nm_per_μm": 1.3, "efficiency_of_an_ideal_solar_cell_0.5_μm_thick_by_direct_absorption_percent": 23.4}, "structure": {"cell": {"a": 8.381, "b": 8.392, "c": 8.415, "alpha": 60.81, "beta": 60.95, "gamma": 60.89}, "sites": [["Co", "1a", 0, 0, 0], ["Co", "1a", 0.4988, 0.4998, 0.5009], ["Cr", "1a", 0.6392, 0.6405, 0.6405], ["V", "1a", 0.1438, 0.1434, 0.1432], ["V", "1a", 0.3571, 0.3606, 0.3603], ["V", "1a", 0.8562, 0.8569, 0.856], ["P", "1a", 0.0401, 0.4581, 0.752], ["P", "1a", 0.2498, 0.9581, 0.5438], ["P", "1a", 0.4574, 0.7504, 0.04], ["P", "1a", 0.5426, 0.2503, 0.9562], ["P", "1a", 0.7505, 0.0396, 0.457], ["P", "1a", 0.9556, 0.5438, 0.2509], ["O", "1a", 0.0008, 0.383, 0.1821], ["O", "1a", 0.0601, 0.2586, 0.9155], ["O", "1a", 0.0848, 0.9397, 0.7412], ["O", "1a", 0.1132, 0.5079, 0.3151], ["O", "1a", 0.1812, 0.0032, 0.3828], ["O", "1a", 0.2383, 0.4485, 0.5938], ["O", "1a", 0.2583, 0.9133, 0.0629], ["O", "1a", 0.3111, 0.1165, 0.5104], ["O", "1a", 0.3808, 0.1815, 0.9999], ["O", "1a", 0.4093, 0.7602, 0.5559], ["O", "1a", 0.4484, 0.589, 0.2375], ["O", "1a", 0.4912, 0.6905, 0.8819], ["O", "1a", 0.5069, 0.3093, 0.1152], ["O", "1a", 0.5529, 0.4108, 0.759], ["O", "1a", 0.5904, 0.2374, 0.4469], ["O", "1a", 0.6169, 0.8211, 0.997], ["O", "1a", 0.69, 0.8816, 0.4903], ["O", "1a", 0.7411, 0.086, 0.935], ["O", "1a", 0.7577, 0.555, 0.4104], ["O", "1a", 0.8209, 0.995, 0.6171], ["O", "1a", 0.8817, 0.4934, 0.6906], ["O", "1a", 0.915, 0.0605, 0.2591], ["O", "1a", 0.938, 0.7422, 0.0867], ["O", "1a", 0.9954, 0.6176, 0.8237]], "relaxed_in": "r²SCAN+U (U = 2.3 eV on Co, 1 eV on Cr and 1 eV on V)", "starting_structure": "a calculated one from the Materials Project"}, "ground_state": {"method": "r²SCAN+U", "program": "dft", "energy_above_hull_meV_per_atom": 10, "magnetic_order": "ferromagnetic", "kind_of_order_is_decided_in_this_method": false}, "notes_on_the_results": {"notes": ["Every transition is moved up by 1.20 eV, which makes the least direct gap 1.51 eV, as in HSE06. That is also its band gap, to within 0.02 eV.", "The transition across r²SCAN+U's least direct gap, at the zone-boundary point k = (0.5, 0, 0.5), is weak: its Kane energy 2|p|²/m is 0.03 eV, as a mean over polarisations. No transition at that point up to 3.0 eV higher has a mean Kane energy of 1 eV. But absorption is strong just above that gap, so the transition across the least direct gap doesn't describe the edge.", "The polarisations' onsets lie close together: their spread, from where one reaches 1 per μm to where all do, is 0.03 eV.", "Up to 9 eV, the mean ε₂, smoothed by 0.1 eV, has 5 peaks, of which the lowest in energy and the most prominent are 3.0 at 1.6 eV, 0.70 at 2.8 eV, 1.7 at 4.1 eV and 1.8 at 4.9 eV.", "Light of 589 nm lies above the direct gap, so the index there is the real part of a complex one, which we haven't tested and which can change fast with the wavelength. The mean index rises by 0.5149 from 656 to 486 nm, for an Abbe number of 1.3, which doesn't count, since the crystal absorbs at or near those wavelengths.", "Sunlight (AM1.5G) offers 29.0 mA/cm² above the band gap of 1.50 eV, of which a film 500 nm thick on a mirror, with no reflection at its front, absorbs 21.3. With only the radiative loss of a perfect absorber with that gap, a film's efficiency would be 23.4%. That is as uncertain as the absorption near the edge.", "The shift exceeds the gap that it corrects, so the strength of the absorption near the edge is uncertain. Where that absorption is strong, the index is uncertain too, even at long wavelengths. In a magnet one shift for all transitions is crude, and those within an ion's own shell, which colour many such crystals, are missing.", "The remaining notes are on the crystal's structure and ground state.", "The crystal's structure is within 0.1 Å of space group R3.", "The crystal's relaxation began in space group R3 with 36 atoms in the primitive cell, and didn't keep that symmetry.", "The magnetic order is undecided, since the lowest states are too close to rank with confidence."]}, "run_times": {"this_property": ["HSE06 single point with band energies (36 atoms, 3×3×3 k-mesh, bands at 7 k-points, spin-polarised): 4.4 min on 32 vCPUs (AMD EPYC).", "r²SCAN+U single point with independent-particle optics (36 atoms, 144 k-points, 72-point k-mesh for the optics, 264 bands, k·p interpolation between the k-points, spin-polarised): 7.2 min on 16 vCPUs (AMD EPYC).", "r²SCAN+U single point with independent-particle optics (36 atoms, 144 k-points, 1 k-point for the optics, 71 empty bands, spin-polarised): 14 min on 16 vCPUs (AMD EPYC).", "Together these used 7.9 vCPU-hours."]}}